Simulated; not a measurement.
{"formula": "Sr3CaO4", "space_group": "Cmmm", "property": "point defect", "of": {"defect": "Cl on O's site", "site": ["O", "4h", 0.2589, 0, 0.5]}, "method": {"name": "HSE06 supercell at one k-point, with the atoms held where r²SCAN left them after a search in PBEsol, and corrected for its size", "program": "VASP 6.6.1, with our DFT code for the band gap and the permittivities, and pydefect 0.10.1 for the correction"}, "notes": ["Charges from +1 to −1 were calculated, in a supercell of 48 atoms whose images lie 9.5 Å apart. There, at one mean-value k-point, away from Γ, VASP relaxed eleven defect structures with PBEsol, and then, with r²SCAN, the best at each charge that the defect held. A relaxation stops, often at its first step in the second functional, once it is predicted to gain under 4 meV more in the first or 8 meV in the second, and that gain is counted. One that runs out of steps may have up to 50 meV left. The size correction (after Kumagai and Oba) uses a static permittivity of 17.9 to 18.6 by axis. Of two sites it is on the one that is lowest at a charge of +1, by 0.19 eV in PBEsol. Its other charges were started only there, and on another site its levels may differ.", "Only the nearest neighbours are listed, so longer bonds may be left out.", "The remaining notes are on the crystal's structure and ground state.", "The gap in r²SCAN is typically 20 to 30% too narrow, by our tests."], "caution": "Some of these results are doubtful; see the notes after them.", "structure": {"cell": {"a": 7.181, "b": 10.146, "c": 3.587}, "sites": [["Sr", "2a", 0, 0, 0], ["Sr", "4f", 0.25, 0.25, 0.5], ["Ca", "2b", 0.5, 0, 0], ["O", "4h", 0.2589, 0, 0.5], ["O", "4i", 0, 0.2551, 0]], "relaxed_in": "r²SCAN", "starting_structure": "a calculated one from the Alexandria database"}, "values": {"host_band_gap_eV": 4.81, "stable_charges": [1, 0], "transition_levels": [{"charges": "+1/0", "above_valence_band_eV": 4.79, "below_conduction_band_eV": 0.02, "kind": "shallow donor"}]}, "ground_state": {"method": "r²SCAN", "program": "our DFT code", "energy_above_hull_meV_per_atom": 27, "magnetic_order": "none"}, "notes_on_the_results": {"notes": ["VASP then ran HSE06 on two of the defect's structures and on the perfect cell, with the atoms held. Those are the states that were stable in r²SCAN or might become so, and the hybrid hasn't tested any other charge. The valence-band top is the perfect cell's highest level, moved by r²SCAN's step from its k-point to the true top, and the gap of 4.8 eV is HSE06's by our DFT code.", "As the Fermi level rises through the gap, the defect's charge goes from +1 to 0. (+1/0) is shallow: no deeper state of its electron was found, and a hydrogen-like model with a calculated band mass of 0.54 free-electron masses binds it by roughly 0.022 eV. No negative state was found to be stable in the gap.", "Counting from the valence-band top, the study from r²SCAN's energies, in the same gap, has (+1/0) shallow, about 0.022 eV from the conduction-band bottom by a hydrogen-like model.", "At a charge of +1, it has 2 Ca at 2.68 to 2.71 Å and 4 Sr at 2.73 to 2.84 Å, where O had 2 Ca at 2.49 Å and 4 Sr at 2.54 to 2.58 Å.", "In HSE06 some of the charge is in a band at a charge of 0, so that state is left out.", "At a charge of −1 the extra electrons spread widely from each of the search's usual starting structures that settled in PBEsol, whose conduction band lies too low. So four distorted starting structures were relaxed again at a k-point where that band lies 0.64 eV higher. None gave a settled structure with those electrons localised in the gap. A DX centre isn't ruled out.", "These further numbers aren't settled. A state at a charge of 0 isn't counted, since some of the charge is in a band. If it is counted, then by HSE06's own states, at +1 and 0, (+1/0) lies 0.05 eV inside the conduction band. The energy of so spread an electron depends on the cell. At its one k-point, the perfect crystal's lowest empty level lies 0.43 eV above the conduction-band bottom, and the electron gains up to 0.17 eV by exchange with itself.", "A shallow level's depth isn't the hybrid's own, since the model takes its mass and permittivity from the study in r²SCAN. HSE06 often makes so wide a gap too narrow, by a few tenths of an eV or, in the widest, by over 2 eV, so levels may lie further from one edge or both than is given, and one just inside the true gap may be missed."], "on_the_method": {"known_error": "Twenty donors' levels were 0.13 eV from measured ones on average, but the eight deeper than 0.1 eV were 0.3 off and the worst 1.2."}}, "run_times": {"this_property": ["Our DFT code, r²SCAN single point (8 atoms, 80 k-points): 5 s on 4 vCPUs (AMD EPYC).", "Our DFT code, HSE06 single point with band energies, 2 runs (8 atoms, 54 k-points, bands at 1 k-point): 17 to 18 s each on 16 vCPUs (AMD EPYC).", "Our DFT code, r²SCAN single point with band energies (8 atoms, 128 k-points, bands at 4 k-points): 6 s on 4 vCPUs (AMD EPYC).", "Our DFT code, r²SCAN DFPT Γ-point phonons, permittivity and Born charges with their ground state (8 atoms, 80 k-points, further k-points of its own for the field's response): 9 s on 16 vCPUs (AMD EPYC).", "pydefect, finite-size charge corrections, 11 runs: 2 s each on 4 vCPUs, summing to 22 s.", "Its runs, timed or not, include those on the perfect crystal, and the semilocal search for the defect's structures."]}}